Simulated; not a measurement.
{"material": "amorphous P₀.₉Er₀.₁O₂.₄ on Si", "family": "amorphous insulators on silicon, germanium and other cubic channels", "design": {"channel": "Si", "host": "P", "guest": "Er", "share": 0.1, "nitrogen": 0}, "what": "one cell of amorphous P₀.₉Er₀.₁O₂.₄", "formula": "Er3O77P29", "method": "Quenched from the melt with the learned potential PET-MAD, which also gave the vibrations, and relaxed with its cell in r²SCAN (our DFT code). The gap with vibrations is from one snapshot, so its difference from the gap at rest is noisy. A gap is at Γ. It passes over one filled level for every 20 anions, and up to as many empty ones that are spread over fewer than ten atoms. The optical permittivity is from r²SCAN in VASP.", "check_against_measurements": {"summary": "This method failed its check, against internal photoemission from one group on 12 channels and photoemission from seven groups on silicon. Between channels, a change in the insulator's conduction edge over the channel's valence edge was 0.68 eV off (root mean square), where 0.5 was allowed and predicting no change gives 0.70. A change of insulator was 0.69 eV off for electrons, against 0.64, and 0.87 for holes, against 0.92. Without silica, both were about twice as far off as predicting no change. Against internal photoemission, the conduction edges of insulators other than silica lay 0.5 eV too low on silicon, on average, and 0.5 eV too high on germanium. Barriers for holes were 0.7 eV too high on average, and Al₂O₃'s and HfO₂'s on silicon 0.9 to 2.3 eV too high. Nine of the alloy channels weren't compared, SiGe among them. The channel's gap, which the barrier for electrons subtracts, is unchecked, as are the density, the permittivity and the bonds.", "properties": {}}, "known_limit": "Where our DFT code holds a lanthanide's 4f shell in the core, it uses pslibrary's PAW files with an added f projector. That projector was set by agreement with VASP, so a repeat in VASP isn't wholly independent.", "caveats": ["The learned potential treated Er as Y. DFT has Er with its 4f shell in the core, so the edges leave out any 4f levels.", "By our own rule, a cell is partly crystallised if its cations' strongest Bragg peak is over half a perfect crystal's. Glassy ones have 0.15 to 0.4 of it, and some lie between.", "The hybrid's gaps of these glasses can miss those of real films by about 2 eV either way. Silica's is 9.9 eV against a measured 8.9 (Afanas'ev and Stesmans, 2000)."], "quench_ps": 13.8, "partly_crystallised": false, "density_g_cm3": 2.22, "optical_permittivity_zz": 1.956, "gap_ev": {"r2scan": 4.691, "hse06": 5.809, "dielectric_dependent_pbe0": 9.397, "dielectric_dependent_pbe0_with_vibrations": 8.95}, "cations": {"Er": {"anions_around": 6.333, "median_bond_angstrom": 2.259}, "P": {"anions_around": 4.0, "median_bond_angstrom": 1.568}}, "largest_force_left_ev_angstrom": 0.152, "structure_from_learned_potential": {"lattice_angstrom": [[12.739, 0.0, 0.0], [0.0, 12.739, 0.0], [0.0, 0.0, 12.739]], "sites_fractional": [["O", 0.6919, 0.9792, 0.4317], ["O", 0.709, 0.3686, 0.6607], ["O", 0.8013, 0.2987, 0.2801], ["P", 0.4206, 0.7644, 0.8851], ["P", 0.4827, 0.9769, 0.9595], ["O", 0.5946, 0.1113, 0.5544], ["O", 0.1334, 0.0303, 0.7015], ["P", 0.0005, 0.1611, 0.9168], ["P", 0.3999, 0.3294, 0.7691], ["O", 0.769, 0.2717, 0.0907], ["P", 0.9093, 0.4851, 0.0385], ["O", 0.4931, 0.8663, 0.9104], ["O", 0.0861, 0.272, 0.7204], ["P", 0.8591, 0.3079, 0.1694], ["P", 0.7033, 0.174, 0.0501], ["P", 0.3513, 0.8552, 0.6851], ["O", 0.1225, 0.4836, 0.5526], ["O", 0.6371, 0.7228, 0.7564], ["P", 0.8514, 0.6408, 0.6002], ["O", 0.6313, 0.1378, 0.1421], ["O", 0.2572, 0.0307, 0.8619], ["O", 0.7679, 0.092, 0.0028], ["O", 0.4644, 0.3919, 0.6848], ["P", 0.5982, 0.0134, 0.1688], ["O", 0.9193, 0.685, 0.8801], ["O", 0.8221, 0.7771, 0.1033], ["Er", 0.5081, 0.0974, 0.7013], ["O", 0.4871, 0.3278, 0.8692], ["O", 0.3371, 0.2755, 0.1646], ["O", 0.6191, 0.234, 0.9796], ["O", 0.2068, 0.3936, 0.3938], ["O", 0.8196, 0.4745, 0.955], ["O", 0.3036, 0.3759, 0.8152], ["O", 0.3295, 0.7592, 0.9522], ["P", 0.6945, 0.4775, 0.9552], ["O", 0.916, 0.8588, 0.306], ["O", 0.9481, 0.9196, 0.0], ["O", 0.1607, 0.1835, 0.1425], ["O", 0.1797, 0.0172, 0.0465], ["P", 0.968, 0.7523, 0.3074], ["O", 0.7734, 0.5543, 0.642], ["O", 0.6237, 0.2107, 0.7829], ["O", 0.3686, 0.984, 0.0133], ["O", 0.9309, 0.2523, 0.9048], ["P", 0.1953, 0.3806, 0.5063], ["O", 0.3011, 0.1674, 0.9999], ["O", 0.7004, 0.1767, 0.3973], ["O", 0.5891, 0.5047, 0.5788], ["O", 0.9683, 0.0267, 0.5014], ["P", 0.9041, 0.1174, 0.5214], ["O", 0.2454, 0.8695, 0.7584], ["O", 0.9651, 0.3896, 0.6208], ["Er", 0.8707, 0.9479, 0.1657], ["O", 0.0963, 0.9221, 0.8709], ["O", 0.9144, 0.8741, 0.8058], ["P", 0.9717, 0.9386, 0.8881], ["O", 0.4076, 0.5776, 0.6257], ["O", 0.5624, 0.9778, 0.048], ["O", 0.4976, 0.0602, 0.8806], ["O", 0.8742, 0.6668, 0.2653], ["O", 0.8334, 0.6856, 0.4975], ["O", 0.4073, 0.77, 0.7637], ["P", 0.0295, 0.2825, 0.6197], ["O", 0.7475, 0.4439, 0.4734], ["O", 0.8924, 0.1971, 0.4216], ["O", 0.0088, 0.4479, 0.9958], ["O", 0.6748, 0.3864, 0.8708], ["O", 0.6978, 0.9533, 0.1795], ["P", 0.9488, 0.7408, 0.7835], ["P", 0.6845, 0.0795, 0.485], ["P", 0.8053, 0.1861, 0.3357], ["P", 0.6024, 0.286, 0.8677], ["O", 0.0443, 0.7129, 0.3807], ["O", 0.202, 0.3377, 0.0227], ["P", 0.4947, 0.5113, 0.6537], ["O", 0.8596, 0.7203, 0.6942], ["O", 0.6772, 0.5842, 0.8963], ["P", 0.5946, 0.6387, 0.8191], ["O", 0.863, 0.429, 0.1415], ["P", 0.254, 0.2579, 0.09], ["O", 0.9088, 0.6, 0.0768], ["O", 0.6426, 0.4644, 0.0552], ["O", 0.5461, 0.5389, 0.7681], ["P", 0.1743, 0.9641, 0.7837], ["O", 0.0538, 0.7473, 0.7372], ["O", 0.1149, 0.1811, 0.8972], ["P", 0.2733, 0.054, 0.9779], ["O", 0.0962, 0.2853, 0.5204], ["O", 0.4135, 0.9559, 0.6996], ["O", 0.5041, 0.6736, 0.9004], ["O", 0.9558, 0.059, 0.8569], ["O", 0.7871, 0.1044, 0.5583], ["O", 0.3953, 0.218, 0.7314], ["O", 0.2716, 0.3546, 0.5882], ["P", 0.0378, 0.4924, 0.638], ["O", 0.828, 0.104, 0.2571], ["O", 0.9427, 0.1969, 0.6092], ["O", 0.0023, 0.1148, 0.0358], ["P", 0.7122, 0.4532, 0.5822], ["P", 0.0934, 0.0872, 0.1131], ["Er", 0.1271, 0.3628, 0.8633], ["O", 0.5088, 0.0141, 0.2382], ["O", 0.0073, 0.7457, 0.1746], ["O", 0.0753, 0.4907, 0.7494], ["O", 0.9616, 0.2597, 0.1668], ["O", 0.9666, 0.5838, 0.6072], ["O", 0.0475, 0.0224, 0.1959], ["O", 0.3295, 0.8118, 0.5832], ["P", 0.8959, 0.6997, 0.1479]]}, "structure_after_r2scan": {"lattice_angstrom": [[12.295, -0.058, 0.868], [-0.058, 13.076, -0.298], [0.868, -0.298, 12.311]], "sites_fractional": [["O", 0.767, 0.9748, 0.3895], ["O", 0.7323, 0.3667, 0.6492], ["O", 0.769, 0.3009, 0.2816], ["P", 0.4107, 0.7619, 0.889], ["P", 0.4894, 0.9644, 0.9635], ["O", 0.6333, 0.0423, 0.5584], ["O", 0.1569, 0.025, 0.7005], ["P", 0.0105, 0.1561, 0.9196], ["P", 0.4037, 0.3102, 0.7592], ["O", 0.749, 0.2742, 0.0849], ["P", 0.8822, 0.4939, 0.0386], ["O", 0.4933, 0.856, 0.9092], ["O", 0.0837, 0.2753, 0.7076], ["P", 0.8323, 0.32, 0.1607], ["P", 0.6844, 0.18, 0.0366], ["P", 0.375, 0.8394, 0.6762], ["O", 0.1484, 0.5057, 0.5659], ["O", 0.6219, 0.6891, 0.7251], ["P", 0.8742, 0.6426, 0.623], ["O", 0.6103, 0.1365, 0.1363], ["O", 0.2711, 0.0083, 0.861], ["O", 0.7513, 0.1095, 0.9625], ["O", 0.4781, 0.3713, 0.67], ["P", 0.5861, 0.0165, 0.1733], ["O", 0.7286, 0.7865, 0.8924], ["O", 0.81, 0.783, 0.1495], ["Er", 0.5262, 0.0779, 0.7083], ["O", 0.4764, 0.3196, 0.8638], ["O", 0.3296, 0.2856, 0.1509], ["O", 0.5956, 0.243, 0.9828], ["O", 0.2525, 0.4319, 0.3861], ["O", 0.8052, 0.4781, 0.948], ["O", 0.2966, 0.3538, 0.8061], ["O", 0.3084, 0.7687, 0.962], ["P", 0.6755, 0.4774, 0.9479], ["O", 0.957, 0.8466, 0.3109], ["O", 0.9335, 0.9296, 0.0214], ["O", 0.1506, 0.1839, 0.1569], ["O", 0.1684, 0.0172, 0.0532], ["P", 0.0031, 0.7406, 0.2872], ["O", 0.7922, 0.5515, 0.6498], ["O", 0.6308, 0.2046, 0.7763], ["O", 0.3659, 0.9842, 0.021], ["O", 0.9492, 0.2518, 0.912], ["P", 0.2249, 0.4057, 0.4991], ["O", 0.3006, 0.16, 0.9932], ["O", 0.705, 0.1609, 0.4113], ["O", 0.6139, 0.4958, 0.5761], ["O", 0.0335, 0.0893, 0.4532], ["P", 0.9375, 0.1506, 0.4871], ["O", 0.2484, 0.8568, 0.7394], ["O", 0.9769, 0.4133, 0.6382], ["Er", 0.8592, 0.9407, 0.2148], ["O", 0.0922, 0.9157, 0.8693], ["O", 0.9034, 0.8802, 0.8214], ["P", 0.9634, 0.9413, 0.9029], ["O", 0.4133, 0.5499, 0.6188], ["O", 0.5581, 0.9627, 0.0552], ["O", 0.5194, 0.0434, 0.8822], ["O", 0.8916, 0.6641, 0.2776], ["O", 0.893, 0.6778, 0.5128], ["O", 0.4093, 0.7598, 0.7631], ["P", 0.0378, 0.3067, 0.6102], ["O", 0.7967, 0.4511, 0.4634], ["O", 0.8988, 0.2172, 0.3917], ["O", 0.9927, 0.4589, 0.9962], ["O", 0.6699, 0.3815, 0.8632], ["O", 0.6926, 0.9684, 0.1805], ["P", 0.8407, 0.7614, 0.8426], ["P", 0.7286, 0.0558, 0.4726], ["P", 0.8021, 0.1948, 0.3236], ["P", 0.5962, 0.2827, 0.864], ["O", 0.0945, 0.6965, 0.3289], ["O", 0.1846, 0.3241, 0.0219], ["P", 0.5017, 0.4912, 0.6489], ["O", 0.8428, 0.7297, 0.713], ["O", 0.6657, 0.5752, 0.881], ["P", 0.5805, 0.622, 0.8106], ["O", 0.8195, 0.4377, 0.1421], ["P", 0.2439, 0.2571, 0.0871], ["O", 0.864, 0.6058, 0.0813], ["O", 0.6069, 0.4707, 0.0521], ["O", 0.5254, 0.5195, 0.774], ["P", 0.1851, 0.9558, 0.7793], ["O", 0.9196, 0.6989, 0.8891], ["O", 0.13, 0.1677, 0.8818], ["P", 0.2743, 0.0474, 0.9788], ["O", 0.1138, 0.3203, 0.503], ["O", 0.4339, 0.939, 0.6991], ["O", 0.4873, 0.6683, 0.9032], ["O", 0.958, 0.0566, 0.8674], ["O", 0.8275, 0.0952, 0.5358], ["O", 0.4108, 0.1994, 0.7205], ["O", 0.29, 0.3642, 0.577], ["P", 0.058, 0.5063, 0.6646], ["O", 0.8257, 0.1193, 0.2316], ["O", 0.9415, 0.2346, 0.5824], ["O", 0.0, 0.1222, 0.0454], ["P", 0.743, 0.4531, 0.5766], ["P", 0.0789, 0.0924, 0.126], ["Er", 0.1163, 0.3518, 0.8678], ["O", 0.4902, 0.0181, 0.2554], ["O", 0.0124, 0.7316, 0.1424], ["O", 0.0938, 0.4898, 0.7727], ["O", 0.9457, 0.2896, 0.1491], ["O", 0.9868, 0.6019, 0.665], ["O", 0.0218, 0.0346, 0.215], ["O", 0.3779, 0.7927, 0.568], ["P", 0.8886, 0.7004, 0.1581]]}, "run_times": ["r²SCAN and HSE06 on the channel's crystal in our DFT code (8 atoms): 26 s on 16 vCPUs (Intel Xeon).", "melt, quench and vibrations of the glass with PET-MAD, 6 runs (109 atoms): 1,212 to 2,873 s each on 4 vCPUs (AMD EPYC, Intel Xeon).", "r²SCAN relaxation of the glass in our DFT code, 6 runs (109 atoms): 379 to 1,622 s each on 16 vCPUs (AMD EPYC, Intel Xeon).", "levels of the glass in our DFT code, once with HSE06 and twice with dielectric-dependent PBE0, 6 runs (109 atoms): 255 to 710 s each on 16 vCPUs (AMD EPYC, Intel Xeon).", "melt and quench of the insulator on the channel with PET-MAD, 10 runs (226 atoms): 521 to 1,642 s each on 16 vCPUs (AMD EPYC, Intel Xeon).", "r²SCAN relaxation of the stack in our DFT code, 10 runs (226 atoms): 182 to 463 s each on 16 vCPUs (AMD EPYC, Intel Xeon)."]}